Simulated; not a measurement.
{"property": "XPS core-level shifts at a defect", "host": "bixbyite In₂O₃", "formula": "In2O3", "space_group": "Ia-3", "defect": "Mo on a site of In", "symbol": "Mo_In(+3)", "charge": 3, "series": ["Core-level shifts of the host's atoms around a guest on a site of In in bixbyite In₂O₃"], "method": "Every value is calculated by DFT, and not measured, in the plane-wave PAW program VASP 6.6.1. The cell has 160 sites, on a lattice from r²SCAN in our DFT code, with one mean-value k-point, a cutoff of 410 eV and the PAW files In_d, Mo_sv and O. The start is the lowest state of this charge in an earlier search of many sites, shapes and spins, in r²SCAN and HSE06. Its relaxation is in the meta-GGA r²SCAN, as a closed shell. That state's bonds, charges and core levels are used to choose at most three atoms, within 5.5 Å of the defect. On that structure, r²SCAN, the screened hybrid HSE06 and the GGA PBEsol give each one's binding energy as the difference of two total energies (ΔSCF), without and with a whole core hole. Its electron leaves the cell, the valence electrons relax, and the atoms and the other core electrons are held. The hole has no spin, and there is no spin–orbit coupling. Such an energy holds a constant of the PAW file, so only its shift is given, from a reference in the same supercell. Our own code aligns each cell with the perfect one by its far atoms' core levels, and takes out the potential of a charged defect's images, as Kumagai and Oba's point charges (Phys. Rev. B 89, 195205) in the crystal's calculated static permittivity. Bader charges are from critic2, with the smooth valence density summed in the whole density's basins, so they can differ from all-electron ones. The warm-ups start from neutral atoms' density, which in a charged cell draws a harmless warning from VASP's mixer (BRMIX).", "definitions": "A positive shift is to a higher binding energy. It's that between two peaks of one sample, with one Fermi level, in the limit of few defects. A defect that moves the Fermi level also moves all the peaks together, which isn't counted. A charged defect's own potential is counted, with no screening by free carriers or by a nearby defect of the other sign. The initial-state part is from the Kohn–Sham core level in the ground state, and the screening part is the rest, which is negative where the electrons screen the hole better than at the reference. The final state is the one that an SCF with a closed shell reached, and there are no satellites, widths or intensities. Few atoms lie beside a dilute defect, so a shift doesn't show that its peak could be seen. A small v is a vacancy.", "lab_check": "This method missed its lab check, whose mark was a mean miss of 25%. On 36 shifts of a host's atom with one or two known bonds changed, r²SCAN's mean miss was 0.63 eV, or 56% of the measured shifts' mean size (59% in HSE06 and 52% in PBEsol). Of the 34 that were measured at 0.3 eV or more, it gave 33 the right sign and 1 almost no shift, but it gave the smaller shift of Si–H in silicon the wrong sign. All are lines of O, C, Si, Ge or As, so no metal's line was checked, and none was measured at a lone defect in a bulk crystal. They are of the same bond at a surface, at an interface or in a film, where its strain, screening and charge differ. Our shift was too large in 13 of the 14 where our defect was charged (mostly O–H), and too small in 15 of the 22 where it was neutral. On 6 shifts between two forms of a guest, mostly in heavily doped or implanted samples, r²SCAN's mean miss was 2.55 eV (89%), with every sign right. Most of that miss is from two shifts in SiO₂ between forms of opposite charge, which it made about 2.5 times too large.", "known_error": "In our tests in r²SCAN, a cell about twice as large moved 35 shifts at 16 charged defects by a mean 0.02 eV (1.5% of their mean size) and at most 0.08, and 12 shifts at 6 neutral ones by a mean 0.04 eV (6%) and at most 0.15, at a deep defect in silicon. A cutoff of 600 eV with harder PAW files for the light elements moved 20 shifts by a mean 0.01 eV (0.7%). Like atoms' core levels in the perfect cells differ by up to 0.04 eV, and mostly by under 0.01, so a shift of under 0.1 eV means little. Searching 61 defects again, with three times the random moves, found a lower state at 7 of their 183 stable charges (4%).", "notes": ["Mo's own line isn't given, as this defect is the reference for Mo's other forms in this crystal."], "lines": [{"line": "O 1s", "atom": "O5", "which": "the O whose bonds the defect changes most, or one of several such, which is on or near a site of its own, 1.9 Å from the nearest part of the defect", "neighbours_in_r²SCAN": "1 Mo at 1.86 Å and 3 In at 2.36 to 2.44 Å", "Bader_charge_in_r²SCAN_e": -1.12, "against": "the line of O in the perfect crystal", "shift_eV": {"r²SCAN": 1.93, "HSE06": 2.04, "PBEsol": 1.79}, "agreement_between_methods": "The three methods agree on the sign. They span 0.25 eV, or 13% of their mean size.", "parts_in_r²SCAN_eV": {"initial_state": 2.27, "screening": -0.34}, "alignment_and_images_included_in_r²SCAN_eV": 0.83, "reference_sites_in_r²SCAN": [{"neighbours": "4 In at 2.13 to 2.23 Å", "Bader_charge_e": -1.29}]}, {"line": "In 3d", "atom": "In11", "which": "of the In at and around the defect, the one with the largest initial-state shift, which is on or near a site of its own, 3.5 Å from the nearest part of the defect", "neighbours_in_r²SCAN": "6 O at 2.13 to 2.42 Å", "Bader_charge_in_r²SCAN_e": 1.93, "against": "the line of In on the same kind of site in the perfect crystal", "shift_eV": {"r²SCAN": 1.19, "HSE06": 1.23, "PBEsol": 1.13}, "shift_from_the_mean_line_of_all_its_sites_eV": {"r²SCAN": 1.15, "HSE06": 1.18, "PBEsol": 1.09}, "agreement_between_methods": "The three methods agree on the sign. They span 0.10 eV, or 8% of their mean size.", "parts_in_r²SCAN_eV": {"initial_state": 1.23, "screening": -0.04}, "alignment_and_images_included_in_r²SCAN_eV": 0.8, "reference_sites_in_r²SCAN": [{"is_this_atom's": true, "share": 0.25, "neighbours": "6 O at 2.18 Å", "Bader_charge_e": 1.94, "shift_from_the_mean_eV": -0.04}, {"share": 0.75, "neighbours": "6 O at 2.13 to 2.23 Å", "Bader_charge_e": 1.93, "shift_from_the_mean_eV": 0.01}]}], "structure_in_r²SCAN": {"shape": "One Mo lies on a 6-fold site of In, with 6 O at 1.85 to 2.17 Å. The site of In that holds Mo is of kind 2 of 2, which has 6 O at 2.13 to 2.23 Å in the perfect crystal.", "largest_force_eV_per_Å": 0.03, "triplet_above_the_closed_shell_at_this_structure_and_k_point_eV": 2.17, "nearest_and_most_shifted_atoms": {"columns": "atom, x, y and z (Å from the defect's middle), Bader charge (e), and initial-state shift (eV; In 3d and O 1s) from its own site in the perfect crystal, or for one of the defect's own atoms from its reference", "rows": ["Mo1 0.000 0.000 0.000 +2.78 –", "O2 0.956 -1.339 0.849 -1.13 +2.23", "O3 -0.958 -1.338 -0.849 -1.13 +2.23", "O4 1.329 0.626 -1.135 -1.12 +2.27", "O5 -1.329 0.627 1.135 -1.12 +2.27", "O6 -1.144 1.234 -1.370 -1.26 +1.38", "O7 1.145 1.234 1.371 -1.26 +1.38", "In8 -2.591 -0.234 -2.238 +1.93 +1.11", "In9 2.591 -0.234 2.238 +1.93 +1.11", "In10 -2.549 2.334 -0.064 +1.93 +1.22", "In11 2.550 2.333 0.064 +1.93 +1.23", "In12 -0.292 2.316 2.556 +1.93 +1.11", "In13 0.293 2.316 -2.556 +1.93 +1.11", "O14 1.105 3.535 -0.963 -1.27 +1.11", "O15 -1.105 3.536 0.964 -1.27 +1.10", "In16 -2.583 -2.836 0.016 +1.94 +1.05"]}, "primitive_cell_Å": ["5.0785 5.0785 5.0785", "5.0785 -5.0785 -5.0785", "-5.0785 5.0785 -5.0785"], "supercell_matrix": [[-1, 1, 0], [-1, -1, -2], [-1, -2, -1]], "nearest_image_Å": 14.4}, "run_times": ["r²SCAN relaxation in VASP, with core levels and a triplet's single point (160 atoms): 1,248 s on 16 vCPUs (AMD EPYC).", "r²SCAN relaxation of the perfect cell in VASP, with core levels and Bader charges (160 atoms): 545 s on 16 vCPUs (AMD EPYC).", "r²SCAN single point in VASP, and its Bader charges in critic2, 2 runs (160 atoms): 695 to 965 s each on 16 vCPUs (AMD EPYC).", "r²SCAN single points without a core hole and with each, in VASP, from a semilocal warm-up, 3 runs (160 atoms): 1,473 to 2,514 s each on 16 vCPUs (AMD EPYC).", "HSE06 single point without a core hole, in VASP, from a semilocal warm-up, 2 runs (160 atoms): 1,614 to 1,993 s each on 16 vCPUs (AMD EPYC, Intel Xeon).", "HSE06 single point with a core hole, in VASP, from a semilocal warm-up, 5 runs (160 atoms): 1,408 to 2,764 s each on 16 vCPUs (AMD EPYC, Intel Xeon).", "PBEsol single points without a core hole and with each, in VASP, from a semilocal warm-up, 3 runs (160 atoms): 446 to 1,126 s each on 16 vCPUs (AMD EPYC).", "PBEsol single point without a core hole, in VASP, from a semilocal warm-up (160 atoms): 215 s on 16 vCPUs (AMD EPYC)."]}